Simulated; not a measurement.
{"fragment": "Si2H6", "formula": "Si2H6", "covered_by": "F*, 21 in the cell, or 16.9 a nm²", "face": "tetragonal MoSi₂(112)", "about": "Part of a network of reactions for the thermal atomic layer deposition of MoSi2 on itself. The slab was cut from the crystal at rev-vdW-DF2's lattice (a = 3.215, c = 7.867 Å), and is 8.3 Å thick, with its lowest 57% of atoms held and Si outermost. In rev-vdW-DF2 it had the lowest surface energy of 19 endings of 9 low-index faces that aren't polar, each in its smallest cell, at chemical potentials midway between those of the film's equilibria with its two neighbouring solids. In rev-vdW-DF2's tests of this slab with Cl, CO and an adatom, a finer k-mesh than the energies' moved an energy of adsorption by up to 0.02 eV (1.8%), a wider cell (where the site was the same) by 0.03 eV (2.3%), and more held layers by 0.09 eV (7.4%), where the percentages are of those energies' mean size. Its outer atoms shift off their symmetric places, in patterns that lie within 0.02 eV a cell of one another. The film is taken to be this form of the crystal, though it may grow in another, or be amorphous.", "method": "Plane-wave PAW DFT in our DFT code. rev-vdW-DF2 made the structures and vibrations, from starts that learned potentials proposed, and r²SCAN+rVV10, optB88-vdW and RPBE are single points on those structures. optB88-vdW is close kin to rev-vdW-DF2, so their agreement shows little. RPBE has no dispersion, so it binds large fragments too weakly, to the slab and to each other. A star marks what is adsorbed. Energies are electronic, with no zero-point energy unless they say so. PET-MAD ran with D3 dispersion. The slab is Mo24Si60, with its lowest 48 atoms held, in a cell of 1.24 nm² by 27.5 Å, with a dipole correction. Its k-mesh is 2×2 shifted for structures and 3×3 for energies, which are extrapolated from a Gaussian smearing of 0.2 eV. Each energy had a search for lower electronic states. rev-vdW-DF2's also tested for a magnet, and the other methods have spin only where it found one. In a bond or a structure the slab's atoms are marked (s) and the layer's (l), and z is from the slab's highest atom under the layer alone. Atoms count as bonded within 1.22 times the sum of their covalent radii plus 0.1 Å, and hollows of different stacking aren't told apart. Wavenumbers are with the slab held still, so by the reduced mass the stretch of a bond to one of its atoms is too low, by up to about half where that atom is much the lighter. The layer is held still too, so the stretch of a heavy atom's bond to one of its light atoms can be several times too low. The layer's copies are spectators, and whatever the equation names is added to them. Every structure has that same count, which stay whole on the slab but are arranged anew, and its energy is taken against the layer alone, as its own search arranged it, which needn't be the lowest way. What is added can squeeze the spectators into the rest of a small cell, which can cost more than on a wide face at this coverage. Only a metal atom that is added, bare or in a complex, may bond to spectators, and not if one of its ligands is their like. Any other bond to one counts as another species, and so as another step. Whether such a layer would form, or last at a process's temperature, isn't tested here.", "the_layer_alone_in_rev-vdW-DF2": {"copies_by_their_bonds": {"F to 1 Si": 11, "F to 2 Si": 6, "F to 1 Mo and 1 Si": 4}, "it_rebuilds_the_face": "It moves atoms of the slab by up to about 1.4 Å."}, "known_errors": ["Against 9 binding energies of H, O and small molecules on Ru, Rh and Ir, derived from measurements, the mean absolute error was 0.33 eV (29% of the mean size) in rev-vdW-DF2, 0.49 (43%) in r²SCAN+rVV10, 0.33 (29%) in optB88-vdW and 0.29 (25%) in RPBE. In rev-vdW-DF2, all of them were too strong. RPBE's error is mostly that of NH₃ and two alkanes, which it binds too weakly or not at all. In rev-vdW-DF2, 7 differences between them of over 0.2 eV (0.61 on average) were 25% off, and 100% had the right sign. So rev-vdW-DF2 missed our pass mark (0.2 eV and 25%, with differences under 50% off and 85% right in sign). Trends between faces are barely tested. No measured case had a halogen, a precursor or a large ligand, or was on Mo or a compound.", "That check is of clean faces. Among spectators only two values were checked, water's binding among O on Ru and CO's barrier to burning among O on Rh (with 0.44 of a layer, against the measured 0.5), and the mean absolute error was 0.18 eV (20% of the mean size) in rev-vdW-DF2, 0.33 (37%) in r²SCAN+rVV10, 0.18 (21%) in optB88-vdW and 0.27 (30%) in RPBE. These are too few for a pass.", "A lower arrangement may exist. A fragment that is no step's reactant has seldom had such a start.", "Of 161 random states and tops on covered faces, a search twice as long from another seed found one lower by over 0.1 eV for 29 (18%), by 1.12 eV at most, and only a higher one for 25. It found one for 1 of the 2 that had none.", "In 14 random cases with no spin in the narrower cells, VASP's r²SCAN+rVV10 gave the saddles' heights over their two ends within 0.008 eV of this program's on average (1.0% of their mean size), and 0.04 eV at worst."], "search": "The learned potential PET-MAD relaxed 112 starts, and then 64 changes to the lowest. The starts brought the free molecule down onto the layer or into a hole in it, or took its poses from the clean face, so a lower form may lie behind a barrier. Some were set aside, as one of the slab's atoms left its site (38 starts). Another learned potential relaxed the lowest again. DFT relaxed 5 of the proposed structures.", "reaction": "Si2H6(g) → Si2H6*", "its_energy_eV": {"covered": {"rev-vdW-DF2": -0.3, "r²SCAN+rVV10": -0.32, "optB88-vdW": -0.43, "RPBE": 0.16, "range": "0.59 eV, 195% of their mean size (0.13 eV without RPBE)", "signs": "differ, but only by RPBE's"}, "clean": {"rev-vdW-DF2": -0.39, "r²SCAN+rVV10": -0.38, "optB88-vdW": -0.46, "RPBE": 0.21}}, "rise_from_the_clean_face_eV": {"rev-vdW-DF2": 0.08, "r²SCAN+rVV10": 0.06, "optB88-vdW": 0.03, "RPBE": -0.05, "range": "0.13 eV, of values near zero (0.05 eV without RPBE)", "signs": "differ, but only by RPBE's"}, "in_rev-vdW-DF2": {"bonded": "it lies clear of the slab", "bonded_on_the_clean_face": "no bond to the slab", "bonds_to_the_slab_Å": "none, and the nearest contact is 3.52 Å", "own_bonds_Å": {"Si1–H2": 1.49, "Si1–H3": 1.49, "Si1–H4": 1.49, "Si1–Si5": 2.35, "Si5–H6": 1.49, "Si5–H7": 1.49, "Si5–H8": 1.5}, "bader_charge_e": 0.04, "bader_charges_e": {"Si1": 1.99, "H2": -0.64, "H3": -0.64, "H4": -0.65, "Si5": 1.9, "H6": -0.64, "H7": -0.64, "H8": -0.65}, "work_function_eV": {"the_layer_alone": 6.63, "with_it": 6.51}, "wavenumbers_cm-1": "27 35 52 56 68 112 168 360 383 419 607 618 811 887 908 914 923 929 2142 2152 2157 2162 2167 2172", "to_the_nearest_spectators_Å": ["H8–F(l) 2.67", "H2–F(l) 2.71", "H8–F(l) 2.81"], "structure_Å": "Si1 0.00 0.00 4.07; H2 1.01 -0.55 3.12; H3 -1.09 -1.00 4.28; H4 0.67 0.26 5.38; Si5 -0.89 2.00 3.24; H6 0.13 3.09 3.23; H7 -2.07 2.45 4.04; H8 -1.35 1.81 1.83; F(l) -2.85 0.99 -0.22; F(l) 2.03 -0.82 0.62; F(l) -0.42 0.07 -0.16"}, "notes_on_the_results": {"doubts": ["Si2H6*, with the layer, moves an atom of the slab by about 1.37 Å, so it doesn't simply lie on the face as that was cut."]}, "run_times": ["a search for a fragment's layers with the learned potential PET-MAD (113 atoms): 2,383 s on 16 vCPUs (AMD EPYC).", "anneals by molecular dynamics, and relaxations with a learned potential, and not DFT (105 atoms): 128 s on one shared H100.", "relaxations with a learned potential, and not DFT, 2 runs (105 to 113 atoms): 2 s each on one shared H100.", "rev-vdW-DF2 relaxation of a slab in our DFT code, 9 runs (105 to 113 atoms): 60 to 388 s each on 16 vCPUs (AMD EPYC).", "rev-vdW-DF2 single point on a slab in our DFT code, with a search for lower electronic states, 4 runs (105 to 113 atoms): 61 to 488 s each on 16 vCPUs (AMD EPYC, Intel Xeon).", "a search for a fragment's poses with the learned potential PET-MAD (92 atoms): 175 s on 16 vCPUs (AMD EPYC).", "a search for a fragment's poses among spectators with the learned potential PET-MAD (113 atoms): 1,017 s on 16 vCPUs (AMD EPYC).", "r²SCAN+rVV10 single point on a slab in our DFT code, with a search for lower electronic states, 2 runs (105 to 113 atoms): 158 to 868 s each on 16 vCPUs (AMD EPYC, Intel Xeon).", "optB88-vdW single point on a slab in our DFT code, with a search for lower electronic states, 2 runs (105 to 113 atoms): 67 to 97 s each on 16 vCPUs (AMD EPYC, Intel Xeon).", "RPBE single point on a slab in our DFT code, with a search for lower electronic states, 2 runs (105 to 113 atoms): 47 to 61 s each on 16 vCPUs (Intel Xeon).", "rev-vdW-DF2 force constants of an adsorbate by finite differences in our DFT code, 2 runs (113 atoms): 333 to 710 s each on 16 vCPUs (AMD EPYC, Intel Xeon)."]}